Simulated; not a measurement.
{"material": "amorphous Al₉₃Ta₇ oxide", "family": "amorphous high-κ oxides", "design": {"base": "Al", "second": "Ta", "second_percent": 7, "third": null, "third_percent": 0, "fourth": null, "fourth_percent": 0, "nitrogen": 0}, "nominal_atomic_percent": {"Al": 36.19, "O": 61.09, "Ta": 2.72}, "method": "One cell of this glass, which learned potentials quenched from the melt and DFT then relaxed. One cell's values scatter about the glass's. Springs kept the hot anions from pairing. So fast a quench leaves more disorder than a real glass has, and the composition may really crystallise or unmix. VASP then calculated the cells in r²SCAN+rVV10 at one k-point, without spin. A cell counts as relaxed if no force is over 0.15 eV/Å. A learned potential proposes how the ions follow a strain or a field, and directions in which it slides are pinned. That can leave one cell's modulus a fifth too high. The moduli are Voigt's averages, an upper bound. Neighbours are counted within 1.32 times the cation's usual distance to its three nearest anions, and their means are over the cations. The mean bond length averages each kind of bond's median. The formation energy is from the elements' crystals and molecules, whose runs had their own cutoff and k-meshes, with no correction. The electrons' responses are plain r²SCAN's. The spectrum is of independent electrons on a finer mesh, with the empty bands raised by HSE06's shift. Tauc's line is fitted where α is 30,000 to 200,000 per cm, and no gap is given where it ends well below the cells' lowest transitions. The index is at 633 nm, from ε∞ in a finite field, with that spectrum's dispersion.", "check_against_measurements": {"summary": "Against measurements on dense films and bulk glasses of oxides and oxynitrides, this method's mean error, and its root-mean-square error in a change, were: density 1% low and 5% (45 cases); Young's modulus 18% low and 21% (29 cases); index 1% high and 3% (34 cases); dielectric constant κ 3% low and 37% (76 cases); Tauc gap 13% low and 23% (31 cases, and 1 with no value). Over amorphous materials of all sorts, they were 1% high and 2% for 50 bond lengths, and 1% high and 13% for 53 coordination numbers. No formation energy or thermal conductivity was compared.", "properties": {"density": {"bar": "met", "least_change_taken_as_resolved": "12%"}, "Young's modulus": {"bar": "missed, with an error in a change of 21% (23% among films), against a bar of 11% and 64% for predicting no change", "least_change_taken_as_resolved": "26%"}, "refractive index": {"bar": "missed, with an error in a change of 4.1% among films, against a bar of 3.5% and 19% for predicting no change", "least_change_taken_as_resolved": "7%"}, "dielectric constant κ": {"bar": "missed, with an error in a change of 37% (45% among films), against a bar of 15% and 90% for predicting no change", "least_change_taken_as_resolved": "57%"}, "Tauc gap": {"bar": "missed, with an error in a change of 23%, against a bar of 9% and 39% for predicting no change", "least_change_taken_as_resolved": "26%"}, "mean bond length": {"bar": "missed, with an error in a change of 2.7% among films, against a bar of 2% and 22% for predicting no change", "least_change_taken_as_resolved": "4%"}, "mean coordination number": {"bar": "missed, with an error in a change of 13% (15% among films), against a bar of 10% and 69% for predicting no change", "least_change_taken_as_resolved": "17%"}}}, "atoms_in_the_cell": {"Al": 37, "O": 63, "Ta": 3}, "density_g_per_cm3": 3.645, "youngs_modulus_gpa": 142.013, "mean_coordination": 4.675, "mean_bond_length_angstrom": 1.821, "formation_energy_ev_per_atom": -3.197, "bulk_modulus_gpa": 117.58, "shear_modulus_gpa": 54.675, "failures": [], "structure_from_the_learned_potential": {"cubic_cell_side_angstrom": 10.533, "positions_angstrom": {"Al": [[7.873, 1.941, 3.15], [10.019, 8.782, 0.362], [4.725, 6.563, 5.633], [9.504, 5.467, 1.075], [8.755, 4.949, 3.822], [4.766, 0.308, 10.358], [5.566, 7.955, 10.45], [3.662, 7.639, 8.319], [8.473, 6.914, 9.517], [4.118, 5.877, 1.547], [2.591, 3.207, 2.338], [9.041, 0.692, 0.418], [1.727, 0.841, 0.335], [2.721, 2.011, 8.232], [0.744, 5.294, 3.827], [2.04, 9.862, 6.593], [2.549, 7.968, 3.64], [5.05, 10.511, 7.677], [9.352, 9.831, 7.883], [10.293, 4.611, 6.712], [6.675, 6.141, 2.364], [7.549, 0.022, 5.841], [4.74, 9.602, 4.8], [7.474, 1.127, 8.361], [6.981, 9.505, 1.911], [5.08, 3.935, 3.937], [2.653, 8.525, 0.838], [7.66, 3.597, 0.371], [4.099, 4.376, 7.129], [2.457, 0.375, 3.169], [4.537, 3.354, 10.428], [0.933, 7.58, 8.77], [6.772, 7.879, 7.604], [9.152, 2.283, 5.615], [1.705, 2.122, 5.826], [5.208, 1.516, 2.672], [7.313, 7.751, 4.549]], "O": [[7.816, 2.715, 9.155], [2.963, 3.048, 6.702], [5.116, 5.309, 2.874], [8.582, 3.848, 6.764], [1.951, 6.123, 9.202], [3.945, 6.238, 7.248], [6.311, 7.195, 5.993], [8.815, 1.005, 6.952], [1.771, 2.24, 9.774], [7.85, 6.286, 7.898], [1.767, 4.032, 3.54], [7.871, 9.194, 7.107], [6.987, 7.852, 9.465], [1.741, 8.877, 5.117], [4.139, 7.879, 4.539], [3.98, 2.74, 3.259], [0.414, 4.534, 0.562], [5.117, 8.647, 7.943], [4.565, 4.806, 5.364], [0.437, 4.14, 8.272], [2.216, 8.546, 7.915], [8.574, 9.658, 1.146], [3.065, 10.213, 0.238], [0.104, 9.322, 6.773], [1.13, 8.164, 0.025], [8.855, 3.232, 4.024], [7.38, 5.951, 4.048], [9.239, 7.132, 0.595], [0.226, 3.02, 5.91], [4.248, 0.138, 3.441], [6.171, 0.283, 9.242], [6.077, 4.067, 10.297], [5.812, 4.089, 7.512], [6.504, 9.473, 4.841], [0.257, 6.603, 7.208], [0.174, 0.064, 0.451], [6.337, 0.903, 6.843], [2.1, 9.3, 2.513], [6.952, 7.945, 2.755], [3.023, 7.128, 2.027], [3.553, 3.769, 8.947], [1.457, 6.762, 4.329], [3.974, 0.945, 8.737], [3.852, 7.726, 10.081], [3.318, 4.296, 0.962], [9.075, 8.045, 4.835], [4.789, 1.819, 0.829], [2.027, 1.6, 1.899], [1.674, 0.957, 7.238], [8.413, 0.955, 4.566], [1.752, 0.995, 4.575], [10.039, 5.444, 5.152], [8.439, 2.169, 1.258], [3.893, 10.162, 6.26], [5.553, 9.449, 0.83], [10.003, 5.63, 2.734], [8.537, 5.029, 9.915], [5.658, 6.526, 0.907], [9.729, 8.299, 9.024], [6.755, 0.602, 2.492], [7.876, 4.823, 1.773], [6.333, 2.785, 3.482], [8.822, 0.304, 9.263]], "Ta": [[0.177, 7.718, 5.622], [7.462, 4.376, 8.192], [1.576, 4.362, 9.675]]}}, "structure_relaxed_by_dft": {"cubic_cell_side_angstrom": 10.511, "positions_angstrom": {"Al": [[7.858, 1.929, 3.115], [10.016, 8.782, 0.35], [4.735, 6.533, 5.619], [9.461, 5.477, 1.077], [8.723, 4.941, 3.76], [4.761, 0.277, 10.331], [5.553, 7.895, 10.421], [3.689, 7.706, 8.245], [8.495, 6.932, 9.456], [4.112, 5.793, 1.537], [2.552, 3.147, 2.392], [9.023, 0.701, 0.408], [1.736, 0.811, 0.364], [2.716, 2.02, 8.238], [0.737, 5.264, 3.819], [2.016, 9.89, 6.517], [2.576, 7.908, 3.612], [5.052, 0.022, 7.64], [9.367, 9.868, 7.832], [10.29, 4.616, 6.679], [6.636, 6.121, 2.374], [7.55, 0.043, 5.808], [4.74, 9.572, 4.794], [7.466, 1.17, 8.329], [6.963, 9.478, 1.894], [5.076, 3.902, 3.964], [2.661, 8.476, 0.819], [7.595, 3.597, 0.379], [4.085, 4.405, 7.176], [2.428, 0.318, 3.201], [4.437, 3.269, 10.473], [0.953, 7.586, 8.739], [6.792, 7.898, 7.561], [9.161, 2.285, 5.556], [1.724, 2.134, 5.82], [5.177, 1.489, 2.682], [7.312, 7.737, 4.534]], "O": [[7.732, 2.783, 9.119], [2.96, 3.071, 6.713], [5.085, 5.279, 2.9], [8.563, 3.828, 6.659], [1.874, 6.083, 9.227], [3.9, 6.266, 7.219], [6.317, 7.172, 5.992], [8.814, 1.039, 6.907], [1.784, 2.22, 9.797], [8.011, 6.325, 7.798], [1.689, 3.931, 3.595], [7.875, 9.219, 7.086], [6.942, 7.755, 9.395], [1.774, 8.821, 5.082], [4.165, 7.845, 4.517], [3.956, 2.713, 3.305], [0.315, 4.457, 0.564], [5.142, 8.682, 7.875], [4.596, 4.771, 5.403], [0.359, 4.115, 8.27], [2.217, 8.569, 7.88], [8.538, 9.633, 1.102], [3.059, 10.157, 0.218], [0.121, 9.324, 6.708], [1.138, 8.152, 0.005], [8.857, 3.227, 3.972], [7.352, 5.935, 4.053], [9.242, 7.13, 0.558], [0.249, 3.033, 5.885], [4.223, 0.107, 3.439], [6.183, 0.305, 9.22], [5.951, 3.983, 0.055], [5.804, 4.263, 7.624], [6.5, 9.451, 4.839], [0.316, 6.599, 7.185], [0.173, 0.058, 0.465], [6.336, 0.949, 6.806], [2.098, 9.239, 2.499], [6.94, 7.924, 2.741], [3.03, 7.073, 1.993], [3.52, 3.767, 8.965], [1.502, 6.703, 4.316], [3.982, 0.962, 8.724], [3.851, 7.704, 10.005], [3.222, 4.234, 1.014], [9.068, 8.038, 4.797], [4.682, 1.736, 0.88], [1.996, 1.542, 1.948], [1.666, 0.981, 7.248], [8.423, 0.944, 4.522], [1.756, 0.907, 4.651], [10.01, 5.46, 5.132], [8.407, 2.17, 1.241], [3.887, 10.175, 6.231], [5.547, 9.396, 0.803], [10.0, 5.664, 2.72], [8.429, 5.054, 9.888], [5.633, 6.494, 0.919], [9.725, 8.342, 8.986], [6.728, 0.588, 2.482], [7.878, 4.831, 1.798], [6.319, 2.757, 3.489], [8.837, 0.372, 9.216]], "Ta": [[0.197, 7.685, 5.582], [7.537, 4.438, 8.104], [1.514, 4.327, 9.679]]}}, "run_times": ["melt and quench on the learned potential PET-MAD-S 1.6 (with VASP's single points, to correct its pressure), 6 runs (97 to 103 atoms): 5,509 to 10,292 s each on 4 vCPUs (AMD EPYC).", "r²SCAN+rVV10 relaxation in VASP, 6 runs (97 to 103 atoms): 260 to 700 s each on 16 vCPUs (AMD EPYC, Intel Xeon).", "r²SCAN response to a field in VASP, 4 runs (97 to 103 atoms): 868 to 1,444 s each on 16 vCPUs (AMD EPYC).", "r²SCAN+rVV10 force constants in VASP, 4 runs (97 to 103 atoms): 431 to 702 s each on 16 vCPUs (AMD EPYC, Intel Xeon).", "r²SCAN+rVV10 elastic constants in VASP, 5 runs (98 to 103 atoms): 509 to 1,258 s each on 16 vCPUs (AMD EPYC, Intel Xeon).", "HSE06 levels in VASP, 4 runs (97 to 103 atoms): 111 to 157 s each on 16 vCPUs (AMD EPYC, Intel Xeon).", "r²SCAN optical spectrum in VASP, 4 runs (97 to 103 atoms): 358 to 531 s each on 16 vCPUs (AMD EPYC, Intel Xeon).", "r²SCAN+rVV10 elastic constants in VASP, with no result: 653 s on 16 vCPUs (AMD EPYC)."]}